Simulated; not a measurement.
{"formula": "IrSb2", "space_group": "P2_1/c", "property": "dielectric response", "method": {"name": "r²SCAN perturbation theory, at 0 K", "program": "our DFT code", "known_error": "In our tests against measurements, in r²SCAN, electronic permittivities over 5, in transition metals' compounds, were typically 16% too high (12 crystals), and static ones from 20 to 40 were 16% off (20, mostly measured at room temperature)."}, "notes": ["In our tests on crystals that have gaps under 1.5 eV and no Pb or Bi, the electronic permittivity was up to 40% off.", "The indices and the reflectance, at normal incidence, hold well below the gap and above the vibrations, and the polarisability is by Clausius and Mossotti's relation. A single permittivity is a mean over directions, and the single index and the reflectance follow from the mean electronic permittivity. The principal indices are listed lowest first, and the birefringence is their spread.", "Tensors have x along a and y in the plane of a and b, and a Born tensor is that of the atom at its site's listed position, with a row for each direction of the field. An element's sites are numbered in the structure's order.", "The listed frequencies are harmonic, at Γ and transverse, with each degenerate set given once. Stability away from Γ wasn't calculated.", "The values leave out spin–orbit coupling."], "caution": "Some of these results are doubtful; see the notes after them.", "structure": {"cell": {"a": 6.647, "b": 6.594, "c": 6.746, "beta": 114.76}, "sites": [["Ir", "4e", 0.2287, 0.0007, 0.21], ["Sb", "4e", 0.1555, 0.6372, 0.3225], ["Sb", "4e", 0.3505, 0.1338, 0.6223]], "relaxed_in": "r²SCAN", "starting_structure": "a calculated one from the Materials Project"}, "values": {"static_permittivity": 29.5, "electronic_permittivity": 21.1, "ionic_permittivity": 8.34, "refractive_index": 4.6, "principal_refractive_indices": [4.479, 4.558, 4.745], "birefringence": 0.266, "reflectance_below_the_gap": 0.413, "electronic_polarisability_Å3_per_formula_unit": 13.9, "static_permittivity_tensor": [[28.6, 0, 0], [0, 30.6, 0], [0, 0, 29.1]], "electronic_permittivity_tensor": [[20.5, 0, -0.3], [0, 22.5, 0], [-0.3, 0, 20.3]], "born_charges_e": [{"site": "Ir", "mean": -5.78, "tensor": [[-5.76, 0.61, -0.42], [0.35, -5.4, -0.23], [-0.03, -0.38, -6.17]]}, {"site": "Sb1", "mean": 2.97, "tensor": [[3.26, -0.2, -0.14], [-0.07, 2.72, 0.07], [0.06, -0.11, 2.94]]}, {"site": "Sb2", "mean": 2.8, "tensor": [[2.5, 0.15, 0.57], [0.5, 2.68, -0.46], [-0.03, -0.11, 3.23]]}], "infrared_active_frequencies_cm-1": [97, 104, 129, 141, 151, 160, 163, 169, 172, 180, 185, 187, 188, 221, 223], "permittivity_that_each_adds": [0.0, 1.06, 0.82, 0.27, 0.98, 0.17, 0.1, 0.41, 2.08, 0.88, 0.18, 0.14, 0.15, 0.64, 0.46], "other_optical_frequencies_cm-1": [74, 75, 93, 97, 127, 132, 134, 136, 153, 158, 172, 182, 185, 187, 194, 204, 213, 233], "highest_polar_longitudinal_frequency_cm-1": 234}, "ground_state": {"method": "r²SCAN", "program": "our DFT code", "energy_above_hull_meV_per_atom": 0, "magnetic_order": "none"}, "notes_on_the_results": {"notes": ["The k-mesh may be coarse for the vibrations. It wasn't refined further, since a small error in their forces would change the static permittivity by under 4%.", "The least direct gap is only 0.82 eV in r²SCAN, whose gaps are usually too narrow, so the electronic permittivity and the figures that follow from it may be too large. In our tests r²SCAN's ε∞ was 7% above measurement in GaAs, but 29% in Cu₂O, whose band edge has d states.", "Of the 8.34 that the ions add to the mean permittivity, 2.08 comes from the vibration at 172 cm⁻¹ (kinetic energy 60% Sb and 40% Ir), 1.06 from that at 104 cm⁻¹ (68% Sb and 32% Ir) and 0.98 from that at 151 cm⁻¹ (73% Ir and 27% Sb). The polar vibrations' mean frequency, weighted by what each adds and taken over inverse squares, is 152 cm⁻¹.", "The lowest optical vibration's kinetic energy is 72% Sb and 28% Ir, and the highest one's 93% Sb.", "The structure's symmetry forbids piezoelectricity.", "The remaining notes are on the crystal's structure and ground state.", "An estimate puts this formula's other structure higher. It rests on a stored DFT result in ABINIT's r²SCAN, shifted by a fit to the scale of our DFT code's r²SCAN. Only the shift depends on a structure that a learned potential relaxed.", "Without spin–orbit coupling, a narrow gap in r²SCAN of a compound of Sb, Te, Hg or Tl can be too wide as well as too narrow."]}, "run_times": {"this_property": ["Our DFT code, r²SCAN DFPT Γ-point phonons, permittivity and Born charges with their ground state (12 atoms, 96 k-points, 288-point k-mesh for the density and further k-points of its own for the field's response): 4.4 min on 16 vCPUs (AMD EPYC)."]}}